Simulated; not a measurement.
{"formula": "Pb4VO5(BO3)", "space_group": "P2_1/c", "property": "orbital make-up of the electronic states", "method": {"name": "r²SCAN, with Löwdin's projections of the states", "program": "our DFT code", "known_error": "In our tests on 61 crystals, our DFT code and VASP agreed within 0.05 eV on a centre and 1 point on a share nine times in ten, but another choice of orbitals often changes a share by 10 to 60% of itself, and typically moves a centre by 0.1 eV, or by 0.3 for an early metal's d and 0.7 for a metal's p."}, "notes": ["Our DFT code projects the states on free atoms' orbitals, made orthogonal by Löwdin's method, and our own script averages over energy, so counts and shares are approximate.", "A shell's centre is the mean energy of the middle 80% of its filled states, over all its element's atoms, and its marks are the means around their 10% and 90% points. Its count includes its share of the bonds, so a formally empty shell has one too.", "What a shell has below the lowest energy that is counted, as in the 2s bands of N, O and F, is left out, so its count can be short.", "Energies are from the valence-band top, and states are counted down to −12 eV, or −17 for Pb 6s. A shell may have gaps between its marks, so its centre is a mean and needn't be a level. Weight in a distant band can pull a mark far out, and the centre too.", "The shares of the highest filled and the lowest empty state are means over any states that are degenerate with them. Those within 0.3 eV can differ, since a flatter band nearby can outweigh that state.", "The rest of the states lies in shells that aren't named, such as most elements' outer s, or in no orbital, as between the atoms. Most metals' empty p shells aren't projected on, so their neighbours' counts and shares take in part of that weight.", "These states are calculated without spin–orbit coupling, which would split Pb 6p.", "The remaining notes are on the crystal's structure and ground state.", "In our tests on thirteen oxides of pentavalent V, the gap in r²SCAN was from 13% narrower than the measured one to 30% wider, and more often wider.", "With spin–orbit coupling a gap in r²SCAN is usually too narrow, so it needn't be nearer the real one than the gap without."], "caution": "The crystal's structure or ground state is in some doubt; see the notes after the results.", "values": {"filled_shells": {"Pb 6s": {"electrons_per_atom": 1.8, "centre_eV": -5.5, "lower_mark_eV": -7.6, "upper_mark_eV": -0.5}, "Pb 6p": {"electrons_per_atom": 1.0, "centre_eV": -2.94, "lower_mark_eV": -5.5, "upper_mark_eV": -0.7}, "V 3d": {"electrons_per_atom": 3.0, "centre_eV": -3.44, "lower_mark_eV": -4.6, "upper_mark_eV": -1.9}, "B 2p": {"electrons_per_atom": 1.0, "centre_eV": -4.51, "lower_mark_eV": -6.7, "upper_mark_eV": -2.8}, "O 2p": {"electrons_per_atom": 4.9, "centre_eV": -2.61, "lower_mark_eV": -5.6, "upper_mark_eV": -0.8}}, "shares_within_0.3_eV_of_the_valence_band_top_percent": {"O 2p": 69, "Pb 6s": 20, "Pb 6p": 7, "V 3d": 2, "the rest": 2}, "shares_within_0.3_eV_of_the_conduction_band_bottom_percent": {"V 3d": 58, "Pb 6p": 19, "O 2p": 18, "Pb 6s": 1, "the rest": 4}, "shares_of_the_highest_filled_state_percent": {"O 2p": 70, "Pb 6s": 20, "Pb 6p": 7, "V 3d": 1, "the rest": 2}, "shares_of_the_lowest_empty_state_percent": {"V 3d": 57, "Pb 6p": 22, "O 2p": 14, "Pb 6s": 1, "the rest": 5}}, "structure": {"cell": {"a": 10.442, "b": 7.143, "c": 12.964, "beta": 113.03}, "sites": [["Pb", "4e", 0.0433, 0.1908, 0.4229], ["Pb", "4e", 0.2555, 0.0103, 0.798], ["Pb", "4e", 0.2639, 0.5142, 0.7685], ["Pb", "4e", 0.3558, 0.7297, 0.0669], ["V", "4e", 0.3965, 0.2453, 0.1003], ["B", "4e", 0.037, 0.7378, 0.3584], ["O", "4e", 0.0251, 0.1285, 0.5982], ["O", "4e", 0.036, 0.0952, 0.2106], ["O", "4e", 0.1783, 0.7496, 0.8831], ["O", "4e", 0.2045, 0.7122, 0.1653], ["O", "4e", 0.2834, 0.0612, 0.0856], ["O", "4e", 0.3145, 0.0995, 0.4943], ["O", "4e", 0.429, 0.1406, 0.7229], ["O", "4e", 0.4492, 0.6707, 0.4046]], "relaxed_in": "r²SCAN", "starting_structure": "a calculated one from the Materials Project"}, "ground_state": {"method": "r²SCAN", "program": "our DFT code", "energy_above_hull_meV_per_atom": 0, "magnetic_order": "none"}, "notes_on_the_results": {"notes": ["The remaining notes are on the crystal's structure and ground state.", "The ground state's band edges weren't searched for again with spin–orbit coupling, so its gap with that may be too wide."]}, "run_times": {"this_property": ["Our DFT code, r²SCAN single point with density of states (56 atoms, 36 k-points, 240-point k-mesh for the density of states): 3.4 min on 16 vCPUs (AMD EPYC)."]}}